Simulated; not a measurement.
{"series": "the step H in the O vacancy + H on a nearby anion → the vacancy + H₂, in a cell of charge +2, at the O vacancy of ZnO in a stack of amorphous Al₂O₃ on ZnO(11-20), by its depth at interface 1, ZnO(11-20) under amorphous Al₂O₃", "what_changes": "its depth, and with it the local bonds and strain, which differ from site to site", "about": "These values are gathered from the members' own records, and the series may have further members that aren't given here. A pair of members is compared in the methods that have both. The methods disagree on it if two put it in opposite orders, each by more than any stated margin, and it's otherwise too close to tell if one is within that margin. Signs are counted likewise. A percentage is null where the mean size is within the margin. Agreement between methods doesn't show that they're right.", "quantities": [{"quantity": "the barrier from the start, in eV", "methods_and_checks": ["Plane-wave PAW DFT, with waves that fade out about a cutoff of 510 eV and end at 561, the one k-point (¼, ¼, ¼) and 0.01 eV of Gaussian smearing. A learned potential proposed each route, and r²SCAN and HSE06 each relaxed its ends and its elastic band, unless a member's note says otherwise. The other hybrids are single points on HSE06's path, and the other functionals on r²SCAN's. Each member has its own lowest route, so the partner atoms can differ, as well as what the series changes. A route has a start and an end. Each is this route's own local minimum, with the reactants or the products side by side, and their lowest form can lie well under it. Against 10 measured activation energies of H₂'s reaction with dangling bonds and of the H's loss, with zero-point terms, HSE06 was 0.35 eV off on average (16% of their size). That missed our marks, but beat predicting no change between like cases. The others' mean misses were: HISS 0.36 eV (17%), r²SCAN 0.39 eV (18%). At the Si and Ge of a channel, its barriers counted from H₂ in the gas were on average 0.33 eV too low (21%), and its energies to free an H atom 0.48 eV too high (18%). Some of the measured barriers count from H₂ dissolved in the oxide, which could move that first error by 0.1 eV (6%) either way. Those are all in Si, SiGe, SiC or SiO₂, and no other material's, passivant's or step's energy was checked. On amorphous Al₂O₃ on ZnO(11-20): The disorder of so small a cell leaves a built-in field of about 0.7 V/nm in the film, in HSE06, which shifts its levels with depth."], "members": [{"member": "at a depth of 0.5 Å (O203, which was bonded to three Zn and one Al)", "note": "In r²SCAN another route's start, with the reactants placed otherwise, lies 1.21 eV under this one's, so the barrier from there is that much higher.", "HSE06": 0.96, "HISS": 1.03, "r²SCAN": 0.89}, {"member": "at a depth of 2.3 Å (O110, which was bonded to four Zn)", "note": "In HSE06 the end reacted as it relaxed, so it was relaxed again with Zn47–H254, Zn52–H254 and Zn53–H254 held apart, at about a learned potential's distance. It is no minimum, and energies that count from it depend on that distance. In HSE06 and r²SCAN the end's H₂ is stretched, so it is bound to the site and not free. In HSE06 the program warned that the band's barrier is doubtful. In HSE06 no point of the path is higher than its end, which stands for the top. In r²SCAN the end lies under 0.03 eV below the top, and so is hardly a minimum.", "HSE06": 1.22, "HISS": 1.25, "r²SCAN": 1.09}, {"member": "at a depth of 3.8 Å (O96, which was bonded to four Zn)", "note": "The two paths differ in whether Zn48–H254 changes, so some of the functionals' spread may come from that.", "HSE06": 2.23, "HISS": 2.22, "r²SCAN": 2.09}, {"member": "at a depth of 5.5 Å (O71, which was bonded to four Zn)", "note": "In r²SCAN another route's start, with the reactants placed otherwise, lies 0.47 eV under this one's, so the barrier from there is that much higher.", "HSE06": 1.24, "HISS": 1.32, "r²SCAN": 1.07}], "agreement": {"margin": 0.05, "all methods": {"on_each_member's_sign": {"agree": 4, "disagree": 0}, "on_each_pair's_order": {"agree": 5, "disagree": 0, "too_close_to_tell": 1}}, "HISS against HSE06": {"on_each_member's_sign": {"agree": 4, "disagree": 0}, "on_each_pair's_order": {"agree": 5, "disagree": 0, "too_close_to_tell": 1}, "mean_difference": 0.0425, "mean_absolute_difference_as_percent_of_the_mean_size": 3.4, "mean_absolute_difference_in_changes_between_members_as_percent_of_their_mean_size": 8.1}, "r²SCAN against HSE06": {"on_each_member's_sign": {"agree": 4, "disagree": 0}, "on_each_pair's_order": {"agree": 5, "disagree": 0, "too_close_to_tell": 1}, "mean_difference": -0.127, "mean_absolute_difference_as_percent_of_the_mean_size": 9.0, "mean_absolute_difference_in_changes_between_members_as_percent_of_their_mean_size": 8.1}}}, {"quantity": "the reverse barrier, in eV", "methods_and_checks": ["Plane-wave PAW DFT, with waves that fade out about a cutoff of 510 eV and end at 561, the one k-point (¼, ¼, ¼) and 0.01 eV of Gaussian smearing. A learned potential proposed each route, and r²SCAN and HSE06 each relaxed its ends and its elastic band, unless a member's note says otherwise. The other hybrids are single points on HSE06's path, and the other functionals on r²SCAN's. Each member has its own lowest route, so the partner atoms can differ, as well as what the series changes. A route has a start and an end. Each is this route's own local minimum, with the reactants or the products side by side, and their lowest form can lie well under it. Against 10 measured activation energies of H₂'s reaction with dangling bonds and of the H's loss, with zero-point terms, HSE06 was 0.35 eV off on average (16% of their size). That missed our marks, but beat predicting no change between like cases. The others' mean misses were: HISS 0.36 eV (17%), r²SCAN 0.39 eV (18%). At the Si and Ge of a channel, its barriers counted from H₂ in the gas were on average 0.33 eV too low (21%), and its energies to free an H atom 0.48 eV too high (18%). Some of the measured barriers count from H₂ dissolved in the oxide, which could move that first error by 0.1 eV (6%) either way. Those are all in Si, SiGe, SiC or SiO₂, and no other material's, passivant's or step's energy was checked. On amorphous Al₂O₃ on ZnO(11-20): The disorder of so small a cell leaves a built-in field of about 0.7 V/nm in the film, in HSE06, which shifts its levels with depth."], "members": [{"member": "at a depth of 0.5 Å (O203, which was bonded to three Zn and one Al)", "note": "In r²SCAN another route's start, with the reactants placed otherwise, lies 1.21 eV under this one's, so the barrier from there is that much higher.", "HSE06": 0.11, "HISS": 0.14, "r²SCAN": 0.11}, {"member": "at a depth of 2.3 Å (O110, which was bonded to four Zn)", "note": "In HSE06 the end reacted as it relaxed, so it was relaxed again with Zn47–H254, Zn52–H254 and Zn53–H254 held apart, at about a learned potential's distance. It is no minimum, and energies that count from it depend on that distance. In HSE06 and r²SCAN the end's H₂ is stretched, so it is bound to the site and not free. In HSE06 the program warned that the band's barrier is doubtful. In HSE06 no point of the path is higher than its end, which stands for the top. In r²SCAN the end lies under 0.03 eV below the top, and so is hardly a minimum.", "HSE06": 0.0, "HISS": 0.0, "r²SCAN": 0.01}, {"member": "at a depth of 3.8 Å (O96, which was bonded to four Zn)", "note": "The two paths differ in whether Zn48–H254 changes, so some of the functionals' spread may come from that.", "HSE06": 0.54, "HISS": 0.62, "r²SCAN": 0.54}, {"member": "at a depth of 5.5 Å (O71, which was bonded to four Zn)", "note": "In r²SCAN another route's start, with the reactants placed otherwise, lies 0.47 eV under this one's, so the barrier from there is that much higher.", "HSE06": 0.4, "HISS": 0.47, "r²SCAN": 0.41}], "agreement": {"margin": 0.05, "all methods": {"on_each_member's_sign": {"agree": 3, "disagree": 0, "too_close_to_tell": 1}, "on_each_pair's_order": {"agree": 6, "disagree": 0}}, "HISS against HSE06": {"on_each_member's_sign": {"agree": 3, "disagree": 0, "too_close_to_tell": 1}, "on_each_pair's_order": {"agree": 6, "disagree": 0}, "mean_difference": 0.045, "mean_absolute_difference_as_percent_of_the_mean_size": 17.1, "mean_absolute_difference_in_changes_between_members_as_percent_of_their_mean_size": 14.7}, "r²SCAN against HSE06": {"on_each_member's_sign": {"agree": 3, "disagree": 0, "too_close_to_tell": 1}, "on_each_pair's_order": {"agree": 6, "disagree": 0}, "mean_difference": 0.005, "mean_absolute_difference_as_percent_of_the_mean_size": 1.9, "mean_absolute_difference_in_changes_between_members_as_percent_of_their_mean_size": 2.1}}}, {"quantity": "the reaction energy, in eV", "methods_and_checks": ["Plane-wave PAW DFT, with waves that fade out about a cutoff of 510 eV and end at 561, the one k-point (¼, ¼, ¼) and 0.01 eV of Gaussian smearing. A learned potential proposed each route, and r²SCAN and HSE06 each relaxed its ends and its elastic band, unless a member's note says otherwise. The other hybrids are single points on HSE06's path, and the other functionals on r²SCAN's. Each member has its own lowest route, so the partner atoms can differ, as well as what the series changes. A route has a start and an end. Each is this route's own local minimum, with the reactants or the products side by side, and their lowest form can lie well under it. Against 10 measured activation energies of H₂'s reaction with dangling bonds and of the H's loss, with zero-point terms, HSE06 was 0.35 eV off on average (16% of their size). That missed our marks, but beat predicting no change between like cases. The others' mean misses were: HISS 0.36 eV (17%), r²SCAN 0.39 eV (18%). At the Si and Ge of a channel, its barriers counted from H₂ in the gas were on average 0.33 eV too low (21%), and its energies to free an H atom 0.48 eV too high (18%). Some of the measured barriers count from H₂ dissolved in the oxide, which could move that first error by 0.1 eV (6%) either way. Those are all in Si, SiGe, SiC or SiO₂, and no other material's, passivant's or step's energy was checked. On amorphous Al₂O₃ on ZnO(11-20): The disorder of so small a cell leaves a built-in field of about 0.7 V/nm in the film, in HSE06, which shifts its levels with depth."], "members": [{"member": "at a depth of 0.5 Å (O203, which was bonded to three Zn and one Al)", "note": "In r²SCAN another route's start, with the reactants placed otherwise, lies 1.21 eV under this one's, so the barrier from there is that much higher.", "HISS": 0.88, "r²SCAN": 0.78}, {"member": "at a depth of 2.3 Å (O110, which was bonded to four Zn)", "note": "In HSE06 the end reacted as it relaxed, so it was relaxed again with Zn47–H254, Zn52–H254 and Zn53–H254 held apart, at about a learned potential's distance. It is no minimum, and energies that count from it depend on that distance. In HSE06 and r²SCAN the end's H₂ is stretched, so it is bound to the site and not free. In HSE06 the program warned that the band's barrier is doubtful. In HSE06 no point of the path is higher than its end, which stands for the top. In r²SCAN the end lies under 0.03 eV below the top, and so is hardly a minimum.", "HSE06": 1.22, "HISS": 1.25, "r²SCAN": 1.08}, {"member": "at a depth of 3.8 Å (O96, which was bonded to four Zn)", "note": "The two paths differ in whether Zn48–H254 changes, so some of the functionals' spread may come from that.", "HSE06": 1.69, "HISS": 1.61, "r²SCAN": 1.55}, {"member": "at a depth of 5.5 Å (O71, which was bonded to four Zn)", "note": "In r²SCAN another route's start, with the reactants placed otherwise, lies 0.47 eV under this one's, so the barrier from there is that much higher."}]}]}